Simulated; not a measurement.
{"formula": "Ba6AsP2", "space_group": "C2/m", "property": "phonon-limited electrical resistivity", "method": {"name": "An attempt at harmonic phonons and their coupling to the electrons by linear response in r²SCAN, without spin–orbit coupling, and then at the Boltzmann equation, whose result our own script scales to the converged plasma energy", "program": "dft", "known_error": "In our tests it gave 0.35 to 1.6 times the measured resistivities of 37 compounds, and typically 0.85 times."}, "notes": ["As and P are ordered here on sites with like surroundings, over which a real sample may mix them at random. The resistivity is the ordered model's. Scattering by disorder is left out, and can far outweigh the phonons', so the disordered alloy's may be many times higher.", "The second relaxation and the linear response have no dispersion forces."], "caution": "The crystal's structure or ground state is in some doubt; see the notes after the results.", "structure": {"cell": {"a": 20.663, "b": 4.704, "c": 9.394, "beta": 104.21}, "sites": [["Ba", "4i", 0.1611, 0, 0.1055], ["Ba", "4i", 0.1749, 0, 0.5693], ["Ba", "4i", 0.4918, 0, 0.7605], ["As", "2a", 0, 0, 0], ["P", "4i", 0.3334, 0, 0.6624]], "relaxed_in": "r²SCAN+rVV10", "starting_structure": "a calculated one from the Alexandria database"}, "values": {"resistivity_300K_microohm_cm": null}, "ground_state": {"method": "r²SCAN+rVV10", "program": "dft", "energy_above_hull_meV_per_atom": 30, "magnetic_order": "ferromagnetic"}, "notes_on_the_results": {"notes": ["No value is given. The ground state has moments, which a run in PBEsol didn't keep, and this calculation is of the crystal without them.", "The run for the linear response has 5.0 times as many states at the Fermi level as the ground state's, so its coupling could be that of another state. Relaxed again, its volume is 5.7% larger, its cell's proportions change by 6% and its atoms move by up to 0.10 Å. The run's numbers follow all the same. They may be far off.", "The DFT code relaxed the crystal again in r²SCAN, where its volume is 5.7% larger, its cell's proportions change by 6% and its atoms move by up to 0.10 Å. Linear response gave its harmonic phonons and their coupling to the electrons, on a mesh that stands for a supercell 14 Å wide. The electrons' smearing of 0.4 eV, with which the phonons were calculated, can hide a weak charge-density wave. For the sums over the Fermi surface, the phonons and their coupling were interpolated onto a much denser mesh.", "By the Boltzmann equation, phonons give a perfect crystal 20.6 μΩ cm at 300 K, as the inverse of its mean conductivity. Its principal values are 14.0 along b, 14.9 at 51° to a and 133 at 34° to c.", "Carriers, in r²SCAN: a plasma energy of 1.91 eV, 0.48 states per eV per atom at the Fermi level, and a root mean square speed of 0.39 × 10⁶ m/s. The plasma energy is a root mean square over directions. Its principal values are 0.873 at 34° to c, 2.23 at 51° to a and 2.28 along b.", "Scattering: λ = 0.08, and λ_tr = 0.06 with each collision counted by how much it turns the current. Half of λ_tr comes from phonons under 8.7 meV. The lifetime, by Drude's formula, is 65.4 fs.", "In μΩ cm, the resistivity is 1207 λ_tr over the square of the plasma energy in eV, times 0.98 for how fully 300 K excites the phonons, and times 0.98 for the rest: the current favours the states that scatter least, and the bands change within kT of the Fermi level. With only the temperature and the phonons' excitation changed, as in Ziman's formula, it rises by 0.346% per K at 300 K, and falls to 4.22 μΩ cm at 77 K, where that formula errs high. Half of the resistivity at 77 K comes from phonons under 8.3 meV.", "The mean free path, weighted by the current, is 26.1 nm. A square wire 8 nm wide along b, the best of three directions at right angles, would have 49.5 μΩ cm, if its walls scatter every electron diffusely. Wires in other directions may differ: in our two tests on cubic metals, they gave up to 7% more in NiAl, and about twice as much in ReO₃.", "By Drude's formula, the resistivity is scaled from the plasma energy on the Fermi surface's mesh to the converged one. The mean free path isn't scaled, and its change with the mesh isn't given. With an eighth of the points on the mesh for the Fermi surface, the resistivity comes out 2% higher, and the wire's differs by under 1%. The full mesh's density of states is within 3% of the converged one. There were 2 runs, in which the phonons' mesh, the k-points and the Fermi surface's mesh stood for supercells of the following widths. At 13, 38 and 102 Å, the softest phonons depended much on their interpolation, and λ was 0.084. The run at 14, 28 and 113 Å gave this result. At q = (0.5, 0.5, 0), q = (0.5, 0.5, −0.5) and q = (1, 0, 0) in the reciprocal axes of the cell that is given, where a distortion would double the primitive cell, the phonons are merely interpolated, so an instability there could be missed.", "The remaining notes are on the crystal's structure and ground state.", "DFT often gives a metal weak moments that the real one lacks, so this one's may not be real.", "A distortion to a lower symmetry shifts atoms by up to 0.06 Å, which is averaged out in the structure that is given.", "The ground state's bands, in r²SCAN+rVV10, touch or overlap only slightly, and that functional can close a real gap."]}, "run_times": {"this_property": ["r²SCAN single point (9 atoms, 24 k-points): 7 s on 4 vCPUs (Intel Xeon).", "r²SCAN relaxation, 2 runs (9 atoms): 13 s (96 k-points, 5 steps) and 25 s (192 k-points, 2 steps) on 16 vCPUs (Intel Xeon).", "r²SCAN DFPT electron–phonon coupling with its ground state, Boltzmann resistivity and Eliashberg equations, 2 runs (9 atoms, 6-point q-mesh, 3,072-point fine k- and q-mesh): 68 min (162 k-points) and 86 min (48 k-points) on 60 vCPUs (Intel Xeon).", "Together these used 154 vCPU-hours."]}}